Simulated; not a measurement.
{"material": "amorphous SiO₂/largely crystalline HfO₂ with an oxide layer of 50% Ba and 50% Tl, at 10.9×10¹⁴ cations/cm²", "family": "thinner and thicker dipole layers between amorphous silica and largely crystalline hafnia", "design": {"dopant": "Tl", "codopant": "Ba", "share": 50, "cations": 12}, "added_cations_1e14_per_cm2": {"Ba": 5.44, "Tl": 5.44}, "method": "Learned potentials made this structure. NEP89 quenched the two films, and PET-MAD relaxed them, and then, with every mass set to 25 u, melted the middle of the stack at 5000 K, held it at 3200 K for 4.5 ps, cooled it to 1400 K in 9 ps and then to 100 K, and relaxed it. r²SCAN in our DFT code at 500 eV (PAW, Γ point, dipole correction) then relaxed it for up to 12 steps, towards 0.12 eV/Å. Atoms tagged 0 stayed where the potentials put them, and those tagged 2 moved as one body. The undoped stacks' and crystalline oxides' values were calculated beforehand in our DFT code, with the same PAW files. A threshold shift is the vacuum step of a blank, which is the same stack with a layer of HfO₂, less this stack's. The blank's layer has as many cations as this one. What HSE06 adds to the blank is taken from a blank with eight. No cell was tested for whether bonds still join the silica to the hafnia.", "check_against_measurements": {"summary": "At these doses this method failed its check, on La, Al and Y. With 4 cations their shifts from the blank were 0.165 V off (root mean square), where predicting no shift gives 0.166, and with 12 they were 0.37 V off, against 0.29. From the stack with no layer, which wasn't the check's zero, they were 0.05 and 0.20 V off. At both doses the three came out in the measured order, and differences between them were 0.04 and 0.31 V off, against 0.26 and 0.47 for predicting none. The measured values were interpolated or scaled from other doses. The other elements, and the gap, thickness and energy, are unchecked.", "properties": {}}, "limits": "There is no silicon channel, gate metal or fixed charge, and the layer was put at the interface by hand. The potentials have no explicit long-range electrostatics. PET-MAD's energies favour large dipoles more than r²SCAN's do, so it probably exaggerates differences between layers. The slab's free faces can set its gap. The melt's height is fixed by an assumed volume for each oxide, which the added thickness mostly repeats.", "zero_of_the_shifts": "The blank only adds HfO₂ to HfO₂, which should shift nothing, yet its vacuum step lies 0.41 ± 0.05 V from that of the stack with no layer, for an unknown cause. So the zero of these shifts is unsure by about that much, and those from the blank were mostly more negative than the measured ones.", "cells": 124, "threshold_shift_V": {"mean": -1.543, "standard_error": 0.081}, "added_thickness_angstrom": {"mean": 4.323, "standard_error": 0.026}, "slab_gap_r2SCAN_plus_HSE06_opening_eV": {"mean": 3.372, "standard_error": 0.054}, "energy_per_cation_from_crystalline_oxide_eV": {"mean": -0.864, "standard_error": 0.022}, "single_cells_shifts_V": [-2.4, -0.63, -0.31, -0.35, -2.87, -0.64, -2.0, -1.12, -2.54, -2.02, -1.49, -1.58, -0.44, -1.43, -0.19, -1.11, -3.98, -2.1, -1.77, -0.68, -2.55, -1.42, -0.25, -3.06, -1.17, -1.31, -1.67, -2.63, -3.31, -3.2, -1.15, -2.72, -1.82, -0.72, -0.41, -2.35, -3.0, -0.52, -1.42, -3.11, -2.47, -1.18, -1.51, -0.72, -1.23, -0.28, -0.17, -1.5, -0.78, -2.2, -1.54, -2.32, -1.72, -0.72, -3.14, -0.33, -0.39, -1.7, -1.66, -0.73, -1.34, -1.58, -2.2, -0.68, -2.09, -2.98, -3.39, 0.09, -2.57, -1.43, 0.95, -1.41, -0.27, -1.82, -1.18, -2.1, -1.82, -1.39, -0.32, -1.98, -2.57, -2.2, -0.04, -1.41, -1.57, -1.54, -1.08, -2.33, -2.73, -0.75, -1.38, -3.04, -1.59, -1.02, -2.47, -0.66, -1.46, -2.19, -1.07, -0.92, -1.38, -2.07, -0.53, -1.93, -2.34, -0.28, -1.3, -2.06, -1.7, -2.25, -0.98, -1.5, -1.07, -1.02, -3.32, -0.45, -1.59, -2.74, -1.51, -0.17, -1.69, -1.5, -1.39, -1.36], "report": "Means over 124 cells, each ± its standard error. Learned potentials melted, quenched and relaxed them, and r²SCAN relaxed their middles further.\nLeft out: 4 because an atom of the melt reached an outer face.\nThreshold shift from the blank: −1.54 ± 0.08 V. Single cells scatter by 0.90 V, with quartiles of −2.19, −1.50 and −0.88 V.\nThat is a dipole of −0.38 ± 0.02 D for each added cation, counted positive where the hafnia's side is positive.\nFrom the stack with no layer, the shift would be −1.14 ± 0.09 V. At this dose that zero came nearer the measurements, on the three elements that were compared.\nFormal ionic charges on the same atoms, with no electronic screening, would give −4.35 ± 0.50 V from the blank.\nIn 4 of the cells, HSE06 at fixed atoms moves the shift by −0.05 ± 0.02 V. That isn't included.\nNo measured shift was compared for Ba.\nNo measured shift was compared for Tl.\nBa: effective coordination number 5.2, with Ba–O bonds of 2.68 Å. Of its oxygens, 50% also bind Si and 53% Hf. Its depths have a standard deviation of 2.6 Å.\nTl: effective coordination number 3.1, with Tl–O bonds of 2.54 Å. Of its oxygens, 50% also bind Si and 50% Hf. Its depths have a standard deviation of 2.3 Å.\nAgainst the stack with no layer, Si–O–Si bridges change by −0.8 ± 0.2 a cell, and oxygens on just one Si by +1.7 ± 0.3. Against the blank, whose HfO₂ itself opens about two bridges, they change by +1.5 ± 0.2 and −3.1 ± 0.3.\nThickness added to the stack with no layer: +4.32 ± 0.03 Å. The melt was held 4.28 Å taller, by an assumed 39.3 Å³ for each added cation with its oxygen, so this thickness mostly repeats an input.\nGap of the whole slab: 3.37 ± 0.05 eV, against 5.10 in the blank. It is r²SCAN's mean of 2.76 eV, plus the 0.62 eV that HSE06 adds in 4 of the cells.\nIn r²SCAN the highest filled state lies 66% on O, 29% on Tl, with 6% in the two unmelted outer layers. In r²SCAN the lowest empty state lies 52% on Tl, 34% on O, 7% on Ba, with 9% in the two unmelted outer layers. A state's shares are as our DFT code divides it among the atoms, and another division would give other shares.\nEnergy to take in a cation from BaO (space group 225, relaxed in r²SCAN in VASP) and Tl₂O (space group 166, at its PBEsol structure): −0.86 ± 0.02 eV. It includes what the fast quench leaves in the glass.\nThe blank's layer has as many cations as this one. What HSE06 adds to the blank is taken from a blank with eight. No cell was tested for whether bonds still join the silica to the hafnia.\nr²SCAN's root mean square force on the melted atoms was 0.31 eV/Å before it relaxed them. The largest force left in a cell has a median of 0.11 eV/Å, and is at most 1.20.", "run_times": ["melt and quench of 2 cells with the learned potential PET-MAD, 64 runs (165 atoms): 3,746 to 5,618 s each on 4 vCPUs (AMD EPYC).", "r²SCAN relaxation in our DFT code, 124 runs (165 atoms): 135 to 843 s each on 16 vCPUs (AMD EPYC, Intel Xeon).", "HSE06 single point in our DFT code, 4 runs (165 atoms): 507 to 550 s each on 16 vCPUs (AMD EPYC)."]}